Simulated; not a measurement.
{"reaction": "As(OMe)3 → As(OMe)2 + OMe", "what": "Loss of OMe from trimethoxyarsine as a radical, in the gas", "ligands": {"OMe": "methoxo"}, "about": "Each species is calculated as one uncharged molecule in vacuum, in its lowest form found, whatever its form in a real solid, liquid or vapour. Molecules are chosen to fill series, and some have never been made.", "series": ["Loss of OMe from M(OMe)3 as a radical, in the gas", "Loss of X from AsX3 as a radical, in the gas", "Loss of OMe from As(OMe)Z2 as a radical, in the gas"], "method": {"program": "The DFT code, in Gaussian basis sets, with all electrons and scalar relativity (X2C).", "structures": "Shapes, conformers and spins were searched with the learned potential OrbMol-v2. The lowest few of each spin were then relaxed in PBE0-D3(BJ), which also gave the harmonic vibrations. That used x2c-TZVPPall on C and H, and the energies' basis on other atoms.", "energies": "Single points on those structures, each with a search for lower electronic states, in x2c-TZVPPall (quadruple zeta from K on) with added diffuse functions, and with no counterpoise correction. Open shells are unrestricted, and so is a singlet where that lowers it. Each species has the spin that is lowest in ωB97M-V, which is the main method. ωB97M(2) is a double hybrid.", "CCSD(T)": "On restricted Hartree–Fock orbitals, in x2c-TZVPPall, plus MP2's change on going to x2c-QZVPPall with added diffuse functions. Hf to Hg instead have cc-pwCVTZ-PP and cc-pwCVQZ-PP, with core potentials. The valence is correlated, with any shells just under it, and the rest is frozen. It isn't extrapolated to a complete basis.", "thermal_terms": "An ideal gas at 1 bar, of rigid rotors with PBE0-D3(BJ)'s unscaled harmonic vibrations. The entropy of modes under about 100 cm⁻¹ is damped by Grimme's formula. Only one conformer counts, so entropies and free energies of floppy molecules are rough. All the methods share these terms, and the spin–orbit shift.", "charges_and_bond_orders": "Intrinsic charges and spin populations come from the DFT code's own form of intrinsic atomic orbitals, and bond orders are Wiberg–Mayer indices in similar orbitals.", "spin_orbit_coupling": "Only degenerate radicals' first-order lowering is counted, from their PBE0 orbitals, or for a free atom from the DFT code's built-in PBE atom."}, "check_against_measurements": "This reaction counts as unchecked, as the check had too few cases like it. On 36 measured main-group bond enthalpies (nearly all to H, halogens or alkyls, and none of them to Ga or In), ωB97M-V is off by a mean of 10 kJ/mol (3.1%), and passes the marks that were set beforehand.", "check_of_the_search": "Of 139 random reactions that were searched again, with 2.5 times the effort and other random starts, 0 of 263 species and 2 of 32 saddles came out over 4 kJ/mol lower. The largest fall in a barrier was 41 kJ/mol (13%). The reaction enthalpies moved by a mean of 0.1 kJ/mol (0.04%). That leaves out 1 whose repeat hadn't ended.", "products_less_reactants": {"enthalpy_at_298_K_kJ_per_mol": {"ωB97M-V": 318.4, "PBE0-D3(BJ)": 304.7, "r²SCAN-D4": 302.9, "ωB97M(2)": 330.4, "CCSD(T)": 328.6}, "agreement": "The 5 values agree on its sign. They span 28 kJ/mol, or 9% of ωB97M-V's.", "its_parts_kJ_per_mol": {"ωB97M-V electronic energy": 333.8, "spin–orbit shift": -0.8, "PBE0-D3(BJ) zero-point energy": -17.3, "heating to 298 K": 2.7}, "PBE0-D3(BJ)_entropy_at_298_K_J_per_mol_K": 172, "ωB97M-V_Gibbs_energy_at_1_bar_kJ_per_mol": {"298 K": 267, "500 K": 231, "700 K": 195}, "D3(BJ)_dispersion's_part_of_PBE0's_value_kJ_per_mol": 8.1}, "the_broken_bond_in_PBE0-D3(BJ)": {"ligand": "OMe", "distances_Å": {"As–O": 1.79}, "bond_order": 0.78, "relaxed_force_constant_N_per_m": 328, "ligand's_intrinsic_charge_e": -0.43, "ligand's_Bader_charge_e": -0.61, "electronic_energy_to_part_the_unrelaxed_fragments_kJ_per_mol": 329, "their_relaxation_afterwards_kJ_per_mol": {"the rest": -3, "the ligand": -6}}, "ceilings_on_the_rate": {"method": "A rough ceiling, as no path was searched: the equilibrium constant, times the rate at which the two products would rejoin if every collision of hard spheres 5 Å across did so, and at most kT/h. A barrier to rejoining, a change of spin or the need to line up makes the real rate lower, perhaps by powers of ten. It's the forward rate alone, in the high-pressure limit, so a small molecule at a reactor's pressure can be far slower, and a surface far faster. The rates aren't checked against measurements, and an error of 10 kJ/mol changes one 8-fold at 300 °C. The methods share their entropies, whose error can be tenfold too, and isn't in the spread.", "200 °C": {"log10_of_the_rate_per_s": {"ωB97M-V": -16.1, "PBE0-D3(BJ)": -14.6, "r²SCAN-D4": -14.4, "ωB97M(2)": -17.5, "CCSD(T)": -17.3}, "spread_across_methods_in_powers_of_ten": 3.0, "in_ωB97M-V": {"set_by": "the products' parting", "ΔH_kJ_per_mol": 317, "log10_of_the_prefactor_of_exp(−ΔH/RT)_per_s": 18.9}}, "300 °C": {"log10_of_the_rate_per_s": {"ωB97M-V": -10.0, "PBE0-D3(BJ)": -8.8, "r²SCAN-D4": -8.6, "ωB97M(2)": -11.1, "CCSD(T)": -10.9}, "spread_across_methods_in_powers_of_ten": 2.5, "in_ωB97M-V": {"set_by": "the products' parting", "ΔH_kJ_per_mol": 317, "log10_of_the_prefactor_of_exp(−ΔH/RT)_per_s": 18.8}}, "400 °C": {"log10_of_the_rate_per_s": {"ωB97M-V": -5.7, "PBE0-D3(BJ)": -4.6, "r²SCAN-D4": -4.5, "ωB97M(2)": -6.6, "CCSD(T)": -6.5}, "spread_across_methods_in_powers_of_ten": 2.1, "in_ωB97M-V": {"set_by": "the products' parting", "ΔH_kJ_per_mol": 316, "log10_of_the_prefactor_of_exp(−ΔH/RT)_per_s": 18.8}}}, "species": [{"species": "As(OMe)3", "name": "trimethoxyarsine", "formula": "C3H9AsO3", "spin": "singlet", "starts_relaxed": {"by the learned potential": 32, "by DFT, until clearly higher": 3}, "in_PBE0-D3(BJ)": {"bonds_to_the_centre": [{"ligand": "OMe", "count": 1, "distances_Å": {"As–O": 1.771}, "bond_order": 0.81, "relaxed_force_constant_N_per_m": 361, "ligand's_intrinsic_charge_e": -0.42}, {"ligand": "OMe", "count": 1, "distances_Å": {"As–O": 1.79}, "bond_order": 0.78, "relaxed_force_constant_N_per_m": 328, "ligand's_intrinsic_charge_e": -0.43}, {"ligand": "OMe", "count": 1, "distances_Å": {"As–O": 1.757}, "bond_order": 0.86, "relaxed_force_constant_N_per_m": 369, "ligand's_intrinsic_charge_e": -0.4}], "angles_degrees": {"O–As–O": [94, 96, 101]}, "centre's_charge_e": {"intrinsic": 1.25, "Bader": 1.81}, "dipole_moment_D": 1.46, "highest_filled_level_eV": -7.52, "orbital_gap_eV": 7.32, "zero_point_energy_kJ_per_mol": 331.8, "entropy_at_298_K_J_per_mol_K": 431, "strongest_harmonic_infrared_bands_[cm⁻¹,km/mol]": [[603, 129], [624, 110], [1074, 237], [1089, 273], [3007, 138]], "atoms_Å": "As 0.000 0.000 0.000; C -2.627 -0.597 -0.396; O -1.707 0.448 -0.148; H -3.627 -0.195 -0.232; H -2.484 -1.445 0.284; H -2.549 -0.955 -1.425; C 1.376 -1.073 -2.099; O 0.147 -0.493 -1.715; H 1.810 -1.696 -1.307; H 2.108 -0.306 -2.371; H 1.194 -1.708 -2.967; C 0.159 2.559 -1.026; O 0.636 1.637 -0.057; H 0.124 2.108 -2.021; H 0.855 3.398 -1.035; H -0.838 2.916 -0.765"}}, {"species": "As(OMe)2", "name": "dimethoxoarsenic", "formula": "C2H6AsO2", "spin": "doublet", "⟨S²⟩_in_ωB97M-V": 0.753, "starts_relaxed": {"by the learned potential": 32, "by DFT, until clearly higher": 3}, "in_PBE0-D3(BJ)": {"bonds_to_the_centre": [{"ligand": "OMe", "count": 2, "distances_Å": {"As–O": 1.779}, "bond_order": 0.89, "relaxed_force_constant_N_per_m": 346, "ligand's_intrinsic_charge_e": -0.4}], "angles_degrees": {"O–As–O": [101]}, "centre's_charge_e": {"intrinsic": 0.8, "Bader": 1.19}, "centre's_intrinsic_spin_population": 0.89, "dipole_moment_D": 0.89, "highest_filled_level_eV": -5.73, "orbital_gap_eV": 3.42, "zero_point_energy_kJ_per_mol": 219.1, "entropy_at_298_K_J_per_mol_K": 370, "strongest_harmonic_infrared_bands_[cm⁻¹,km/mol]": [[596, 126], [1066, 180], [1092, 181], [3023, 124], [3091, 62]], "atoms_Å": "As 0.000 0.000 0.000; C -2.408 -0.464 1.283; O -1.684 0.391 0.417; H -2.630 -1.420 0.798; H -1.863 -0.662 2.210; H -3.347 0.035 1.525; C 0.608 0.954 2.526; O 0.718 -0.130 1.622; H 0.974 0.611 3.494; H 1.216 1.803 2.199; H -0.427 1.289 2.636"}}, {"species": "OMe", "name": "methoxyl radical", "formula": "CH3O", "smiles": "C[O]", "spin": "doublet", "⟨S²⟩_in_ωB97M-V": 0.754}], "run_times": ["search over shapes, conformers and spins, with the learned potential OrbMol-v2, 3 runs (5 to 16 atoms): 16 to 80 s each on 4 vCPUs (AMD EPYC).", "PBE0-D3(BJ) relaxations and vibrations, in the DFT code (16 atoms): 210 s on 8 vCPUs (AMD EPYC).", "single points in four functionals, with PBE0's charges and bond orders, in the DFT code (16 atoms): 111 s on 8 vCPUs (AMD EPYC).", "PBE0-D3(BJ) relaxations and vibrations, in the DFT code, 2 runs (5 to 11 atoms): 26 to 216 s each on 4 vCPUs (AMD EPYC).", "single points in four functionals, with PBE0's charges and bond orders, in the DFT code, 2 runs (5 to 11 atoms): 17 to 89 s each on 4 vCPUs (AMD EPYC).", "CCSD(T) in a triple-zeta basis, and MP2 in a quadruple-zeta one, in the DFT code, 2 runs (11 to 16 atoms): 166 to 228 s each on 16 vCPUs (AMD EPYC).", "CCSD(T) in a triple-zeta basis, and MP2 in a quadruple-zeta one, in the DFT code (5 atoms): 16 s on 4 vCPUs (AMD EPYC).", "PBE0-D3(BJ) single points of the two unrelaxed fragments, in the DFT code (11 atoms): 12 s on 4 vCPUs (AMD EPYC)."]}